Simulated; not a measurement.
{"formula": "Na2Pd(OH)6", "space_group": "P-3", "property": "one free layer's structure and bands, and the energy to peel it off the crystal", "method": {"name": "r²SCAN+rVV10, with HSE06 for the gap that is marked so", "program": "dft", "known_error": "In our tests its exfoliation energies lay within the wide scatter of measurements for three crystals and 35% under the one measurement for a fourth, the gaps of 11 monolayers were on average a fifth narrower than tunnelling spectra give on a substrate (which itself narrows them), and the ionisation energies of three dichalcogenides were within 0.15 eV of the usual values on a substrate, so that with the narrow gaps their affinities came out 0.4 to 0.6 eV too large, while wide-gap BN's ionisation energy was 1.5 eV too small. Those tests were all without HSE06."}, "notes": ["The layers touch through hydrogen atoms and may be held by hydrogen bonds, which hold none of the crystals in our tests.", "The layer's values leave out spin–orbit coupling.", "The shortest contact between the crystal's layers is H–H.", "The layer was relaxed with about 14 Å of vacuum between its images, keeping its symmetry, and wasn't tested for distortions or unstable vibrations. Its cell is converged to about 0.3% by its stress, with any steps made between relaxations in fixed cells.", "The space group and the ground state are the bulk crystal's, as are the sizes of the errors in the later notes, though their warnings about the method hold for the layer too.", "The remaining notes are on the crystal's structure and ground state.", "In our tests on compounds of Rh, Ir, Pd, Pt or Au with oxygen or a halogen, the gap in r²SCAN+rVV10 was typically 30 to 50% narrower than HSE06's, which may itself be too wide."], "caution": "Some of these results are doubtful; see the notes after them.", "values": {"exfoliation_energy_meV_per_Å2": 33.8, "exfoliation_energy_meV_per_atom": 64, "layer_band_gap_eV": 3.03, "layer_gap_is_direct": true, "layer_valence_top_at": "M", "layer_conduction_bottom_at": "M", "layer_band_gap_hse06_eV": 4.51, "layer_ionisation_energy_eV": 5.74, "layer_electron_affinity_eV": 2.72, "layer_magnetic_order": "none", "layer_thickness_between_outermost_nuclei_Å": 3.63, "layer_strain_when_freed_percent": -1.3, "layer_spacing_in_the_crystal_Å": 4.56, "shortest_contact_between_layers_Å": 1.87}, "structure": {"free_layer": {"layer_group_in_its_standard_setting": "p-3", "cell": {"a": 5.653, "b": 5.653, "gamma": 120.0}, "columns": ["element", "x", "y", "height_Å"], "atoms": [["Na", 0.3333, 0.6667, -0.359], ["Na", 0.6667, 0.3333, 0.359], ["Pd", 0.0, 0.0, 0.0], ["O", 0.303, 0.2701, -1.149], ["O", 0.7299, 0.0328, -1.149], ["O", 0.9672, 0.697, -1.149], ["O", 0.0328, 0.303, 1.149], ["O", 0.2701, 0.9672, 1.149], ["O", 0.697, 0.7299, 1.149], ["H", 0.3191, 0.1554, -1.814], ["H", 0.8363, 0.6809, -1.814], ["H", 0.8446, 0.1637, -1.814], ["H", 0.1554, 0.8363, 1.814], ["H", 0.1637, 0.3191, 1.814], ["H", 0.6809, 0.8446, 1.814]], "relaxed_in": "r²SCAN+rVV10"}, "bulk_crystal": {"cell": {"a": 5.73, "c": 4.56}, "sites": [["Na", "2d", "1/3", "2/3", 0.0586], ["Pd", "1a", 0, 0, 0], ["O", "6g", 0.0236, 0.3014, 0.7544], ["H", "6g", 0.1522, 0.3289, 0.5991]], "relaxed_in": "r²SCAN+rVV10", "starting_structure": "a calculated one, made by putting other elements into a structure from the Materials Project or the Crystallography Open Database and relaxing it with the learned potential PET-OMat"}}, "ground_state": {"method": "r²SCAN+rVV10", "program": "dft", "energy_above_hull_meV_per_atom": 0, "magnetic_order": "none"}, "notes_on_the_results": {"notes": ["Where the edges lie is less sure than the gap, since other valleys may come close.", "In HSE06, by the DFT code, at the same positions and without spin–orbit coupling, the layer's gap is 4.51 eV, direct or nearly so. The crystal's gap in HSE06 is 3.91 eV."]}, "run_times": {"this_property": ["r²SCAN+rVV10 single point, 13 runs (15 atoms): from 4 s to 11 s (both of those: 96 k-points) on 4 vCPUs (AMD EPYC), summing to 93 s.", "r²SCAN+rVV10 single point (15 atoms, 96 k-points): 8 s on 16 vCPUs (AMD EPYC).", "r²SCAN+rVV10 relaxation in a fixed cell, 6 runs (15 atoms): from 6 s (16 k-points, cell with vacuum, 5 steps) to 10 s (96 k-points, 8 steps) on 16 vCPUs (AMD EPYC), summing to 47 s.", "r²SCAN+rVV10 single point with band energies, 2 runs (15 atoms, 16 k-points, cell with vacuum): 7 s (bands at 22 k-points) and 9 s (bands at 40 k-points) on 16 vCPUs (AMD EPYC).", "HSE06 single point with band energies, 2 runs (15 atoms): 13 s (12 k-points, bands at 1 k-point, cell with vacuum) and 14 s (80 k-points, bands at 2 k-points) on 16 vCPUs (AMD EPYC).", "Together these used 32 vCPU-minutes."]}}